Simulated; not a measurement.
{"formula": "CaPdGa2Al4", "space_group": "P4/mmm", "property": "electric field gradients and quadrupole couplings", "method": {"name": "r²SCAN", "program": "dft", "known_error": "In our tests on 74 crystals, 83 quadrupole couplings of various elements lay typically 10% from the measured ones, and within 25% four times in five, though small ones can be far off."}, "notes": ["The gradients are for atoms at rest. Vzz is the tensor's principal value of largest size. A coupling is the size of eQVzz/h, for the isotope's tabulated quadrupole moment Q (Stone, IAEA, INDC(NDS)-0833, 2021)."], "caution": "Some of these results are doubtful; see the notes after them.", "structure": {"cell": {"a": 4.201, "c": 8.409}, "sites": [["Ca", "1a", 0, 0, 0], ["Pd", "1b", 0, 0, 0.5], ["Ga", "2h", 0.5, 0.5, 0.1456], ["Al", "4i", 0, 0.5, 0.3288]], "relaxed_in": "r²SCAN", "starting_structure": "a guess, made by putting other elements into another crystal's structure, and relaxing or resizing it with learned potentials"}, "values": {"sites": {"Ca": {"Vzz_1e21_V_per_m2": 1.33, "asymmetry": 0.0, "isotope": "43Ca", "quadrupole_coupling_size_MHz": 1.32, "highest_NQR_line_MHz": 0.282}, "Pd": {"Vzz_1e21_V_per_m2": null}, "Ga": {"Vzz_1e21_V_per_m2": -0.42, "asymmetry": 0.0, "isotope": "69Ga", "quadrupole_coupling_size_MHz": 1.76, "highest_NQR_line_MHz": 0.878}, "Al": {"Vzz_1e21_V_per_m2": 1.44, "asymmetry": 0.29, "Vzz_axis": "at right angles to c", "isotope": "27Al", "quadrupole_coupling_size_MHz": 5.09, "highest_NQR_line_MHz": 1.5}}}, "ground_state": {"method": "r²SCAN", "program": "dft", "energy_above_hull_meV_per_atom": 0, "magnetic_order": "none"}, "notes_on_the_results": {"notes": ["In 10²¹ V/m², Vzz comes out as −0.09 (asymmetry 0.00) at Pd. That isn't given as a value, since it changes much with the k-points.", "By Löwdin's projections, Al's p orbital along the axis of Vzz holds 0.61 electrons, and the two across it 0.75 each on average. These counts move charge from anions to cations, so they compare only between sites with like neighbours, and to about 0.03 electron. In our tests an imbalance of under 0.2 electron followed the gradient poorly.", "At Ca and Ga, a coarser mesh of k-points may change the gradient by up to a quarter, or by 0.04 × 10²¹ V/m² where it is small."]}, "run_times": {"this_property": ["r²SCAN single point with electric field gradients (8 atoms, 2,700 k-points): 14 s on 16 vCPUs (AMD EPYC).", "r²SCAN single point with electric field gradients (8 atoms, 1,210 k-points): 18 s on 4 vCPUs (AMD EPYC).", "r²SCAN single point (8 atoms, 576 k-points): 18 s on 4 vCPUs (AMD EPYC).", "Together these used 6.1 vCPU-minutes."]}}